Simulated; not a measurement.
{"formula": "Sc3In3HfSe8", "space_group": "R-3m", "property": "band gap under pressure", "method": {"name": "r²SCAN+rVV10, from cells of slightly less and more volume with the shape and atoms relaxed, at 0 K", "program": "dft", "known_error": "In our tests of r²SCAN on nine mostly stiff crystals without moments, the gap's dE/d ln V was on average 1.0 eV from the measured one and its dE/dP 7 meV per GPa, though a soft crystal's error per GPa can be many times that."}, "caution": "Some of these results are doubtful; see the notes after them.", "structure": {"cell": {"a": 7.708, "c": 22.849}, "sites": [["Sc", "9d", 0.5, 0, 0.5], ["In", "9e", 0.5, 0, 0], ["Hf", "3b", 0, 0, 0.5], ["Se", "6c", 0, 0, 0.2334], ["Se", "18h", 0.165, 0.835, 0.5673]], "relaxed_in": "r²SCAN+rVV10", "starting_structure": "a calculated one from the Alexandria database"}, "values": {"gap_slope_with_pressure_meV_per_GPa": null, "gap_slope_with_log_volume_eV": null, "least_direct_gap_slope_with_log_volume_eV": null, "hydrostatic_bulk_modulus_GPa": 38.9}, "ground_state": {"method": "r²SCAN+rVV10", "program": "dft", "energy_above_hull_meV_per_atom": 27, "band_gap_eV": 0.07, "band_gap_with_spin_orbit_eV": 0.0, "magnetic_order": "none"}, "notes_on_the_results": {"notes": ["With 1% less and more volume (steps of 0.01 in ln V), and the shape and atoms relaxed, the pressure changes by +0.39 and −0.39 GPa, which is a bulk modulus of 38.9 GPa. Each 1% of volume changes a by 0.29% and c by 0.43%.", "The r²SCAN+rVV10 gap falls under 0.05 eV, which counts as none, when squeezed, so no slope is given. From the squeezed cell to the stretched one, the conduction bands begin 0.005, 0.070 and 0.133 eV above the top of the valence bands.", "Spin–orbit coupling closes the gap in r²SCAN+rVV10, so these values, which leave it out, may be far off.", "The remaining notes are on the crystal's structure and ground state.", "In r²SCAN+rVV10, a gap as narrow as this crystal's is often half the real one, or less."]}, "run_times": {"this_property": ["r²SCAN+rVV10 relaxation in a fixed cell, 5 runs (15 atoms, 100 k-points): from 11 s (1 step) to 19 s (4 steps) on 16 vCPUs (AMD EPYC), summing to 78 s.", "r²SCAN+rVV10 single point with band energies, 3 runs (15 atoms): from 14 s (4×4×4 k-mesh, bands at 51 k-points) to 20 s (100 k-points, bands at 92 k-points) on 16 vCPUs (AMD EPYC), summing to 52 s.", "Together these used 35 vCPU-minutes."]}}